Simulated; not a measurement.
{"formula": "BaCaLa2In4", "space_group": "R-3m", "property": "plasma frequency and Fermi velocity", "method": {"name": "r²SCAN", "program": "The DFT code and BoltzTraP2 26.3.1", "known_error": "In our tests on 28 metals, its plasma frequencies missed the measured ones by 13% in the median and were mostly too high, most of all in the magnets Fe and FeSn, at 1.7 and 2.6 times the measured."}, "notes": ["BoltzTraP2 interpolated the bands from 213 irreducible k-points. The sums over the Fermi surface are at 300 K, without spin–orbit coupling. The plasma frequency is Drude's, unscreened. All electrons are taken to have one mean free path λ, which isn't calculated. Correlations that make electrons heavier are left out."], "structure": {"cell": {"a": 5.639, "c": 28.166}, "sites": [["Ba", "3a", 0, 0, 0], ["Ca", "3b", 0, 0, 0.5], ["La", "6c", 0, 0, 0.2463], ["In", "6c", 0, 0, 0.1277], ["In", "6c", 0, 0, 0.381]], "relaxed_in": "r²SCAN", "starting_structure": "a calculated one from the Alexandria database"}, "values": {"plasma_frequency_eV": 3.33, "rms_fermi_velocity_1e5_m_per_s": 4.72, "resistivity_times_mean_free_path_1e-16_ohm_m2": 22.9, "lowest_plasma_frequency_eV": 3.17, "highest_plasma_frequency_eV": 3.41, "resistivity_times_mean_free_path_along_best_axis_1e-16_ohm_m2": 22.3, "resistivity_times_mean_free_path_along_worst_axis_1e-16_ohm_m2": 24.1}, "ground_state": {"method": "r²SCAN", "program": "dft", "energy_above_hull_meV_per_atom": 75, "magnetic_order": "none"}, "notes_on_the_results": {"notes": ["The plasma frequency is 3.41 eV in the ab plane and 3.17 along c, with a root mean square of 3.33. On their own k-mesh, these sums have 0.62 states per eV and atom at the Fermi level.", "The resistivity times λ is 22.3 × 10⁻¹⁶ Ω m² in the ab plane and 24.1 along c, with a harmonic mean of 22.9."]}, "run_times": {"this_property": ["r²SCAN single point with band energies (8 atoms, 196 k-points, bands at 35 k-points): 10 s on 4 vCPUs (AMD EPYC).", "r²SCAN single point with band energies, 4 runs (8 atoms, 196 k-points): from 11 s (bands at 213 k-points) to 33 s (bands at 320 k-points) on 16 vCPUs, summing to 75 s.", "BoltzTraP2, band interpolation and Boltzmann transport, 3 runs (8 atoms, 7 bands): from 3 s (35 irreducible k-points) to 6 s (213 irreducible k-points) on 4 vCPUs (Intel Xeon), summing to 13 s.", "Together these used 22 vCPU-minutes."]}}